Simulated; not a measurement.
{"formula": "LaPdBi", "space_group": "F-43m", "property": "relaxed structure and formation energy", "method": {"name": "r²SCAN+rVV10", "program": "dft", "known_error": "On compounds with a large volume per atom in our tests, it missed measured formation enthalpies by 0.06 eV per atom and volumes by 1.7% on average. Its competing phases and elements may have used one too. Put on one zero, their energies agreed within 0.13 meV per atom in nine of ten, but about one magnetic run in fifty ended in another state."}, "notes": ["A learned potential took the relaxation's first steps, and DFT finished it. No distortion of lower symmetry was looked for, except any that an order of spins or orbitals brings, so the crystal may be unstable against one.", "The values with spin–orbit coupling rest on a further run, with no atom moved. All the others leave it out. In our tests on four compounds of Pb, formation energies lay 0.12 eV per atom below measured enthalpies on average without the coupling, and 0.03 below with it.", "The hull is built from a list of measured and predicted phases of these elements, in the same method. Most of those were relaxed by a learned potential and then loosely by DFT, which in a few left the potential's cell as it was.", "In our tests the cohesive energies of 22 transition metals missed by 0.4 eV per atom on average, and a compound carries its elements' errors in proportion.", "Without spin–orbit coupling, which lowers free atoms of Tl, Pb, Bi and Po, the cohesive energy is too high.", "The relaxed crystal is itself among the listed phases, one from the Materials Project.", "Its two gaps alone don't show whether spin–orbit coupling has inverted the bands.", "Without spin–orbit coupling, the gap in r²SCAN+rVV10 of a compound of Pb, Bi or Po can be far wider than the real one, as it is in PbTe and Bi₂Te₃.", "With spin–orbit coupling a gap in r²SCAN+rVV10 is usually too narrow, unless the bands are inverted, so it needn't be nearer the real one than the gap without."], "caution": "Some of these results are doubtful; see the notes after them.", "values": {"formation_energy_eV_per_atom": -1.094, "energy_above_hull_meV_per_atom": 0, "cohesive_energy_eV_per_atom": 4.83, "band_gap_eV": 0.35, "gap_is_direct": false, "least_direct_gap_eV": 0.71, "density_g_per_cm3": 9.23, "volume_Å3_per_atom": 27.24, "magnetic_order": "none", "formation_energy_with_spin_orbit_eV_per_atom": -1.068, "band_gap_with_spin_orbit_eV": 0.16, "least_direct_gap_with_spin_orbit_eV": 0.54, "dimensions_of_bonding": 3, "is_polar": false, "nearest_neighbours_Å": {"La–Pd": 2.98, "Pd–Bi": 2.98}, "neighbours": {"La": "4 Pd at 2.98 Å and 6 Bi at 3.44 Å", "Pd": "4 Bi at 2.98 Å and 4 La at 2.98 Å", "Bi": "4 Pd at 2.98 Å and 6 La at 3.44 Å"}, "lowest_mixture_of_other_formulas": [{"formula": "La3Pd3Bi4", "space_group": "I-43d", "share_of_atoms": 0.556, "formation_energy_eV_per_atom": -0.97, "structure_is_by_analogy": true}, {"formula": "LaBi", "space_group": "Fm-3m", "share_of_atoms": 0.222, "formation_energy_eV_per_atom": -1.305, "structure_is_from": "the Materials Project"}, {"formula": "LaPd3", "space_group": "Pm-3m", "share_of_atoms": 0.222, "formation_energy_eV_per_atom": -0.818, "structure_is_from": "the Materials Project"}], "energy_above_that_mixture_meV_per_atom": -83}, "measured": ["Measured: band gap 0.05 eV (polycrystal, thermal activation of resistivity above room temperature).", "Measured: band gap 0.05 eV (polycrystal, Arrhenius slope of high-temperature resistivity)."], "structure": {"cell": {"a": 6.888}, "sites": [["La", "4a", 0, 0, 0], ["Pd", "4c", 0.25, 0.25, 0.25], ["Bi", "4b", 0.5, 0.5, 0.5]], "relaxed_in": "r²SCAN+rVV10", "before_relaxation": {"source": "a calculated one from the Materials Project", "space_group": "F-43m", "cell": {"a": 6.925}, "sites": [["La", "4a", 0, 0, 0], ["Pd", "4c", 0.25, 0.25, 0.25], ["Bi", "4b", 0.5, 0.5, 0.5]]}}, "notes_on_the_results": {"notes": ["With a gap as narrow as this crystal's, r²SCAN+rVV10 can put the wrong valley lowest, as it does in Ge.", "The formation energy is relative to double hcp La, fcc Pd (ferromagnetic in r²SCAN+rVV10, unlike the real metal; the moments lower it by about 10 meV per atom) and rhombohedral Bi.", "Learned potentials relaxed some other structures of this formula and put them higher, and DFT didn't calculate them. The nearest is in space group P6_3/mmc, and is estimated to lie about 65 meV per atom higher.", "No moments survive from a start with parallel spins.", "The band gap is indirect, from Γ to a point near k = (0.75, 0, 0). The least direct gap lies at Γ. Here k is in the reciprocal axes of the conventional cell."]}, "run_times": {"relaxation_and_ground_state": ["r²SCAN+rVV10 single point, 5 runs (3 atoms): from 4 s (5×5×5 k-mesh, light settings) to 8 s (5×5×5 k-mesh, spin-polarised) on 4 vCPUs (AMD EPYC), summing to 27 s.", "r²SCAN+rVV10 relaxation (3 atoms, 6×6×6 k-mesh, 3 steps): 7 s on 4 vCPUs (AMD EPYC).", "r²SCAN+rVV10 single point with band energies, 2 runs (3 atoms, 7×7×7 k-mesh): 6 s (bands at 8 k-points) and 8 s (bands at 69 k-points) on 4 vCPUs (AMD EPYC).", "r²SCAN+rVV10+SOC single point with band energies (3 atoms, 5×5×5 k-mesh, bands at 8 k-points): 7 s on 4 vCPUs (AMD EPYC).", "r²SCAN+rVV10+SOC single point with band energies (3 atoms, 5×5×5 k-mesh, with a search for the band edges over many further k-points): 9 s on 16 vCPUs (AMD EPYC).", "Together these used 6.1 vCPU-minutes."]}}